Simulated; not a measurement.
{"formula": "CaPb4S5", "space_group": "Immm", "property": "refractive index and optical absorption", "method": {"name": "r²SCAN+rVV10 by independent particles, moved to HSE06's gap, without excitons, local fields, phonons or spin–orbit coupling", "program": "dft", "known_error": "In our test on PbTe, whose gap spin–orbit coupling nearly closes, this method falsely made it a solar cell of 28% efficiency."}, "notes": ["If p, d or f levels of Pb form a band edge, spin–orbit coupling mixes them, which can brighten a weak or forbidden transition, though not one that parity forbids, and can shrink the spread between polarisations.", "The onsets share the error of HSE06's gap. In our tests on 56 compounds of Tl, Pb or Bi, HSE06 without spin–orbit coupling missed the measured gap by 0.5 eV on average, and was usually too wide.", "Coordinates of k are in the reciprocal axes of the conventional cell.", "The remaining notes are on the crystal's structure and ground state.", "Without spin–orbit coupling, the gap in r²SCAN+rVV10 of a compound of Pb, Bi or Po can be far wider than the real one, as it is in PbTe and Bi₂Te₃.", "With spin–orbit coupling a gap in r²SCAN+rVV10 is usually too narrow, so it needn't be nearer the real one than the gap without."], "caution": "Some of these results are doubtful; see the notes after them.", "values": {"refractive_index_at_long_wavelengths": 3.29, "electronic_permittivity": 10.9, "refractive_index_at_589_nm": 3.98, "refractive_index_at_589_nm_by_polarisation": {"along a": 3.87, "along b": 4.19, "along c": 3.87}, "birefringence_at_long_wavelengths": 0.176, "birefringence_at_589_nm": 0.327, "abbe_number": null, "onset_of_direct_absorption_at_1_per_μm_eV": 1.57, "onset_above_band_gap_eV": 0.3, "onset_of_direct_absorption_at_10_per_μm_eV": 2.27, "direct_absorption_at_589_nm_per_μm": 7.0, "efficiency_of_an_ideal_solar_cell_0.5_μm_thick_by_direct_absorption_percent": 25.2}, "structure": {"cell": {"a": 4.157, "b": 5.898, "c": 20.915}, "sites": [["Ca", "2a", 0, 0, 0], ["Pb", "4i", 0, 0, 0.1986], ["Pb", "4i", 0, 0, 0.4009], ["S", "2d", 0.5, 0, 0.5], ["S", "4j", 0.5, 0, 0.0935], ["S", "4j", 0.5, 0, 0.2983]], "relaxed_in": "r²SCAN+rVV10", "starting_structure": "a calculated one from the Alexandria database"}, "ground_state": {"method": "r²SCAN+rVV10", "program": "dft", "energy_above_hull_meV_per_atom": 10, "magnetic_order": "none"}, "notes_on_the_results": {"notes": ["Spin–orbit coupling takes much of HSE06's least direct gap, so this spectrum, which lacks it, may be far from the real one.", "Every transition is moved up by 0.23 eV, which makes the least direct gap 1.37 eV, as in HSE06. The band gap in HSE06 is 1.27 eV, and without phonons nothing is absorbed between the two.", "The transition across r²SCAN+rVV10's least direct gap, at a point near k = (0, 0.46, 0), is weak: its Kane energy 2|p|²/m is 0.50 eV, as a mean over polarisations (0.00 along a, 0.00 along b and 1.5 along c). The first transition at that point whose mean Kane energy is 1 eV or more lies 0.33 eV higher.", "Some polarisation reaches 1 per μm at 1.44 eV, and at 1.67 eV all of them do, a spread of 0.23 eV. By axis, it is first reached at 1.67 eV along a, 1.54 eV along b and 1.44 eV along c.", "Up to 8 eV, the mean ε₂, smoothed by 0.1 eV, has a peak of 24 at 3.7 eV.", "Light of 589 nm lies above the direct gap, so the index there is the real part of a complex one, which we haven't tested and which can change fast with the wavelength. The mean index rises by 0.2871 from 656 to 486 nm, for an Abbe number of 10.4, which doesn't count, since the crystal absorbs at or near those wavelengths.", "Sunlight (AM1.5G) offers 36.7 mA/cm² above the band gap of 1.27 eV, of which a film 500 nm thick on a mirror, with no reflection at its front, absorbs 28.3 by direct transitions. With only the radiative loss of a perfect absorber with that gap, a film's efficiency would be 25.2%.", "Spin–orbit coupling, which is left out, narrows the least direct gap by 0.57 eV, and may move the onsets by as much. The absorption at 589 nm could then be much stronger. A solar cell's efficiency could be far from this one."]}, "run_times": {"this_property": ["HSE06 single point with band energies (10 atoms, 64 k-points, bands at 5 k-points): 13 s on 16 vCPUs (AMD EPYC).", "r²SCAN+rVV10 single point with independent-particle optics (10 atoms, 60 k-points, 30-point k-mesh for the optics, 100 bands, k·p interpolation between the k-points): 64 s on 4 vCPUs (Intel Xeon).", "r²SCAN+rVV10 single point with independent-particle optics (10 atoms, 60 k-points, 1 k-point for the optics, 21 empty bands): 34 s on 4 vCPUs (Intel Xeon).", "Together these used 10 vCPU-minutes."]}}